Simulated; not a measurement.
{"formula": "LiGaSi2O6", "space_group": "C2/c", "property": "point defect", "of": {"defect": "Si on Ga's site"}, "method": {"name": "HSE06 supercell at one k-point, with the atoms held where r²SCAN left them after a search in PBEsol, and corrected for its size", "program": "VASP 6.6.1, with our DFT code for the band gap and the permittivities, and pydefect 0.10.1 for the correction"}, "notes": ["Charges from +1 to −1 were calculated, in a supercell of 80 atoms whose images lie 9.6 Å apart. There, at one mean-value k-point, away from Γ, VASP relaxed eleven defect structures with PBEsol, and then, with r²SCAN, the best at each charge that the defect held. A relaxation stops, often at its first step in the second functional, once it is predicted to gain under 4 meV more in the first or 8 meV in the second, and that gain is counted. One that runs out of steps may have up to 50 meV left. The size correction (after Kumagai and Oba) uses a static permittivity of 7.3 to 9.6 by axis.", "Only the nearest neighbours are listed, so longer bonds may be left out.", "The remaining notes are on the crystal's structure and ground state.", "The gap in r²SCAN is typically 20 to 30% too narrow, by our tests."], "caution": "Some of these results are doubtful; see the notes after them.", "values": {"host_band_gap_eV": 6.51, "stable_charges": null, "transition_levels": [{"charges": "+1/-1", "above_valence_band_eV": null, "below_conduction_band_eV": null}]}, "structure": {"cell": {"a": 9.563, "b": 8.594, "c": 5.274, "beta": 110.34}, "sites": [["Li", "4e", 0, 0.243, 0.25], ["Ga", "4e", 0, 0.5987, 0.25], ["Si", "8f", 0.2026, 0.0912, 0.7383], ["O", "8f", 0.114, 0.4159, 0.1444], ["O", "8f", 0.133, 0.2616, 0.6707], ["O", "8f", 0.1432, -0.0034, 0.4537]], "relaxed_in": "r²SCAN", "starting_structure": "a measured one from the Crystallography Open Database"}, "ground_state": {"method": "r²SCAN", "program": "our DFT code", "energy_above_hull_meV_per_atom": 13, "magnetic_order": "none"}, "notes_on_the_results": {"notes": ["The perfect crystal gains by a distortion that a defect or a carrier set off in another calculation, so it is probably unstable at 0 K, and these numbers are for the undistorted form.", "VASP then ran HSE06 on three of the defect's structures and on the perfect cell, with the atoms held. Those are the states that were stable in r²SCAN or might become so, and the hybrid hasn't tested any other charge. The valence-band top is the perfect cell's highest level, moved by r²SCAN's step from its k-point to the true top, and the gap of 6.5 eV is HSE06's by our DFT code.", "As the Fermi level rises through the gap, the defect's charge seems to go from +1 to −1. (+1/−1) isn't settled: at a charge of 0, the study in r²SCAN, with self-interaction taken out, traps its electron, and the hybrid binds it less than that study does, and by under 0.6 eV if at all, on a structure from that study. Whatever that state's energy, the charges +1 and −1 cross 5.92 eV above the valence-band top and 0.59 eV below the conduction-band bottom, so the donor level is at least that deep. The charge of −1 may not be stable at all, since the state at a charge of 0 may lie lower.", "Counting from the valence-band top, the study from r²SCAN's energies, in the same gap, has (+1/0) at 5.38 eV. That study's energy at a charge of 0 isn't plain r²SCAN's, whose self-interaction tends to spread a carrier. The trapped electron's energy is taken from its orbital, as calculated in the same structure without that carrier.", "At a charge of +1, it has 6 O at 1.74 to 1.93 Å, where Ga had 6 O at 1.90 to 2.09 Å. At a charge of −1, it has 3 O at 1.75 to 1.88 Å, where Ga had 6 O at 1.90 to 2.09 Å (of which 3 O are now 2.64 to 2.85 Å away), and lies 0.5 Å off the site.", "With self-interaction taken out, the study in r²SCAN traps an electron 1.14 eV from the conduction-band bottom, at a charge of 0. Methods can differ by half an eV or more on such a carrier, even on one structure.", "These further numbers aren't settled. A state at a charge of 0 isn't counted, since a carrier is bound less than in r²SCAN with its self-interaction taken out. If it is counted, then by HSE06's own states, at +1, 0 and −1, the metastable (+1/0) lies 0.36 eV below the conduction-band bottom.", "No starting structure put a second electron into the first one's distortion, so a state with two may lie lower than any here, which would deepen its level or add one.", "HSE06 often makes so wide a gap too narrow, by a few tenths of an eV or, in the widest, by over 2 eV, so levels may lie further from one edge or both than is given, and one just inside the true gap may be missed.", "Another form of this crystal is 1 meV per atom lower, so this one may be unstable to a distortion that this supercell can't hold."], "on_the_method": {"known_error": "This sort of defect wasn't checked systematically, but donors' levels deeper than 0.1 eV were 0.3 eV from measured ones on average, and anion vacancies' 0.5 eV."}}, "run_times": {"this_property": ["Our DFT code, r²SCAN single point (20 atoms, 48 k-points): 9 s on 4 vCPUs (AMD EPYC).", "Our DFT code, HSE06 single point with band energies (20 atoms, 30 k-points, bands at 1 k-point): 46 s on 16 vCPUs (AMD EPYC).", "Our DFT code, r²SCAN single point with band energies (20 atoms, 96 k-points, bands at 4 k-points): 13 s on 4 vCPUs (AMD EPYC).", "Our DFT code, r²SCAN DFPT Γ-point phonons, permittivity and Born charges with their ground state (20 atoms, 48 k-points, further k-points of its own for the field's response): 27 s on 16 vCPUs (AMD EPYC).", "pydefect, finite-size charge corrections, 16 runs: 2 to 3 s each on 4 vCPUs (AMD EPYC), summing to 35 s.", "Its runs, timed or not, include those on the perfect crystal, and the semilocal search for the defect's structures."]}}